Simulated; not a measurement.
{"formula": "ScHfAs2", "space_group": "I4_1/amd", "property": "plasma frequency and Fermi velocity", "method": {"name": "r²SCAN", "program": "The DFT code and BoltzTraP2 26.3.1", "known_error": "In our tests on 28 metals, its plasma frequencies missed the measured ones by 13% in the median and were mostly too high, most of all in the magnets Fe and FeSn, at 1.7 and 2.6 times the measured."}, "notes": ["BoltzTraP2 interpolated the bands from 153 irreducible k-points. The sums over the Fermi surface are at 300 K, without spin–orbit coupling. The plasma frequency is Drude's, unscreened. All electrons are taken to have one mean free path λ, which isn't calculated. Correlations that make electrons heavier are left out."], "values": {"plasma_frequency_eV": 4.78, "rms_fermi_velocity_1e5_m_per_s": 6.67, "resistivity_times_mean_free_path_1e-16_ohm_m2": 15.4, "lowest_plasma_frequency_eV": 4.09, "highest_plasma_frequency_eV": 5.08, "resistivity_times_mean_free_path_along_best_axis_1e-16_ohm_m2": 14.3, "resistivity_times_mean_free_path_along_worst_axis_1e-16_ohm_m2": 18.3}, "structure": {"origin_choice": 2, "cell": {"a": 5.418, "c": 10.882}, "sites": [["Sc", "4a", 0, 0.75, 0.125], ["Hf", "4b", 0, 0.25, 0.375], ["As", "8e", 0, 0.25, 0.1252]], "relaxed_in": "r²SCAN", "starting_structure": "a calculated one from the Alexandria database"}, "ground_state": {"method": "r²SCAN", "program": "dft", "energy_above_hull_meV_per_atom": 14, "magnetic_order": "none"}, "notes_on_the_results": {"notes": ["The plasma frequency is 5.08 eV in the ab plane and 4.09 along c, with a root mean square of 4.78. On their own k-mesh, these sums have 0.39 states per eV and atom at the Fermi level.", "The resistivity times λ is 14.3 × 10⁻¹⁶ Ω m² in the ab plane and 18.3 along c, with a harmonic mean of 15.4."]}, "run_times": {"this_property": ["r²SCAN single point with band energies (8 atoms, 288 k-points, bands at 50 k-points): 12 s on 4 vCPUs (AMD EPYC).", "r²SCAN single point with band energies, 2 runs (8 atoms, 288 k-points): 9 s (bands at 153 k-points) and 16 s (bands at 320 k-points) on 16 vCPUs (AMD EPYC).", "BoltzTraP2, band interpolation and Boltzmann transport, 2 runs (8 atoms, 6 bands): 9 s (50 irreducible k-points) and 9 s (153 irreducible k-points) on 4 vCPUs (Intel Xeon).", "Together these used 8.7 vCPU-minutes."]}}